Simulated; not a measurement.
{"formula": "TaB2", "space_group": "P6/mmm", "property": "sound speeds, the Debye temperature, and rough estimates of the thermal conductivity", "method": {"name": "Christoffel's equation for sound, starting from the crystal as relaxed in vdW-DF-cx", "program": "VASP 6.6.1", "run_in": "vdW-DF-cx", "by_quantity": ["Debye temperature, longitudinal speed of sound, transverse speed of sound: vdW-DF-cx, from the elastic constants"], "in_general": "The elastic constants, from strained cells in the ground state's own method, give the speeds and the Debye temperature. Cahill's model gives the conductivity of a glass, and Slack's formula a rough one for the crystal, with no scattering calculated and the anharmonicity guessed from Poisson's ratio. In our test on 51 measured crystals, with r²SCAN's elastic constants, Slack's was typically off by a factor of 2.6, either way. The ground state's own program gives the stresses. Our own scripts fit the elastic constants to them, and apply the published formulas."}, "values": {"longitudinal_sound_speed_of_a_polycrystal_in_km/s": 6.88, "shear_sound_speed_of_a_polycrystal_in_km/s": 4.06, "Debye_mean_of_the_sound_speeds_in_km/s": 4.48, "highest_sound_speed_in_any_direction_in_km/s": 7.08, "lowest_sound_speed_in_any_direction_in_km/s": 3.54, "acoustic_impedance_of_a_polycrystal_in_MRayl": 84.5, "Debye_temperature_from_the_elastic_constants_in_K": 638, "least_lattice_thermal_conductivity_at_300_K_by_Cahill's_model_in_W/(m_K)": 1.48, "lattice_thermal_conductivity_at_300_K_by_Slack's_formula_in_W/(m_K)": null}, "structure": {"cell": {"a": 3.095, "c": 3.301}, "sites": [["Ta", "1a", 0, 0, 0], ["B", "2d", "1/3", "2/3", 0.5]], "relaxed_in": "vdW-DF-cx", "starting_structure": "a measured one from the Crystallography Open Database"}, "notes_on_the_results": {"notes": ["Sound, from the elastic constants by VASP's vdW-DF-cx: in a polycrystal 6.88 km/s lengthwise and 4.06 in shear, from a bulk modulus of 312 GPa, a shear modulus of 202 GPa and a density of 12.29 g/cm³. Its acoustic impedance is 84.5 MRayl.", "The three waves' speeds in km/s are 7.02, 4.34 and 4.22 along a; 6.09, 4.22 and 4.22 along c. Over all directions they range from 3.54 to 7.08.", "Debye temperature: 638 K, from a mean speed of 4.48 km/s, which is over the single crystal's directions and weights the slowest waves most.", "Cahill's model gives 1.48 W/(m K) at 300 K for the conductivity that its lattice would have as a glass, which is roughly the least that it could have.", "In vdW-DF-cx it is a metal, whose electrons carry and scatter heat, so Slack's estimate is left out."]}, "run_times": {"this_calculation": ["The learned potential PET-OMat, finite-difference Hessian to precondition DFT's relaxation, 4 runs (3 atoms): 1 to 9 s each on 4 vCPUs (AMD EPYC), summing to 18 s.", "VASP, vdW-DF-cx relaxation in a fixed cell for the elastic constants, 4 runs (3 atoms, 12,672 k-points): from 46 s (1 step) to 7.1 min (2 steps) on 16 vCPUs, summing to 16 min.", "Together these used 4.3 vCPU-hours."]}}